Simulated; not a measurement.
{"formula": "Zr3VRu4", "space_group": "P4/mmm", "property": "plasma frequency and Fermi velocity", "method": {"name": "r²SCAN", "program": "The DFT code and BoltzTraP2 26.3.1", "known_error": "In our tests on 28 metals, its plasma frequencies missed the measured ones by 13% in the median and were mostly too high, most of all in the magnets Fe and FeSn, at 1.7 and 2.6 times the measured."}, "notes": ["BoltzTraP2 interpolated the bands from 2323 irreducible k-points. The sums over the Fermi surface are at 300 K, without spin–orbit coupling. The plasma frequency is Drude's, unscreened. All electrons are taken to have one mean free path λ, which isn't calculated. Correlations that make electrons heavier are left out.", "These are the figures of the magnetic order that is given, and can change much with that order.", "The remaining notes are on the crystal's structure and ground state.", "r²SCAN can give a metal moments that are too large, or that the real one lacks, and can choose the wrong order."], "values": {"plasma_frequency_eV": 2.95, "rms_fermi_velocity_1e5_m_per_s": 3.89, "resistivity_times_mean_free_path_1e-16_ohm_m2": 26.1, "lowest_plasma_frequency_eV": 2.91, "highest_plasma_frequency_eV": 2.97, "resistivity_times_mean_free_path_along_best_axis_1e-16_ohm_m2": 25.5, "resistivity_times_mean_free_path_along_worst_axis_1e-16_ohm_m2": 27.4}, "structure": {"cell": {"a": 3.214, "c": 12.686}, "sites": [["Zr", "1a", 0, 0, 0], ["Zr", "2g", 0, 0, 0.2602], ["V", "1b", 0, 0, 0.5], ["Ru", "2h", 0.5, 0.5, 0.1291], ["Ru", "2h", 0.5, 0.5, 0.3884]], "relaxed_in": "r²SCAN", "starting_structure": "a calculated one from the Alexandria database"}, "ground_state": {"method": "r²SCAN", "program": "dft", "energy_above_hull_meV_per_atom": 63, "magnetic_order": "antiferromagnetic"}, "notes_on_the_results": {"notes": ["The plasma frequency is 2.97 eV in the ab plane and 2.91 along c, with a root mean square of 2.95. On their own k-mesh, these sums have 0.36 states per eV and atom at the Fermi level.", "The resistivity times λ is 25.5 × 10⁻¹⁶ Ω m² in the ab plane and 27.4 along c, with a harmonic mean of 26.1."]}, "run_times": {"this_property": ["r²SCAN single point with band energies, 17 runs (16 atoms, 320 k-points, spin-polarised): from 53 s (bands at 332 k-points) to 4.2 min (bands at 320 k-points) on 16 vCPUs, summing to 32 min.", "BoltzTraP2, band interpolation and Boltzmann transport, 5 runs (16 atoms): from 5 s (22 bands, 67 irreducible k-points) to 42 s (26 bands, 2,323 irreducible k-points) on 4 vCPUs (AMD EPYC), summing to 77 s.", "Together these used 8.5 vCPU-hours."]}}